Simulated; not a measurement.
{"formula": "Cu2ZnGeSe4", "space_group": "I-42m", "property": "doping limits", "method": {"name": "r²SCAN supercells of the charged native defects, at one k-point, corrected for their size, and set against HSE06's band edges, with the energies of some that come near setting a limit from a larger supercell of 128 atoms", "program": "VASP 6.6.1, with our DFT code for the band edges and the permittivity, and pydefect 0.10.1 for the correction", "known_error": "Where two crystals' limits differed by 0.75 eV or more, the one with the lower value had reached the higher measured carrier density in 26 of 26 p-type pairs, mostly against three oxides, and 36 of 47 n-type ones, and in wide gaps the limits can be too hopeful by 0.7 eV or more."}, "notes": ["The limits are from vacancies of Cu, Zn, Ge and Se; interstitial Cu, Zn, Ge and Se; the antisites Se on Cu, Se on Zn, Se on Ge, Cu on Se, Zn on Se, Zn on Cu, Ge on Cu, Ge on Zn, Cu on Zn, Cu on Ge, Zn on Ge and Ge on Se. Net charges are in brackets, with any spin. With its electrons paired, each is taken at its usual charges, or, if it has none, at growing charges of both signs, up to one that is too great for it, and beyond 4 only as far as its ions' full charges lead. Unpaired electrons are tried where one of those states has a level for them. A listed state needn't be the defect's stable one anywhere in the gap, and at a high charge may include carriers that the host traps beside it. The supercell has 48 atoms, and its images lie 10.4 Å apart. There, at one mean-value k-point, away from Γ, VASP relaxed 90 defect structures with PBEsol, and then, with r²SCAN, each defect's best at each charge that it held. A relaxation stops, often at its first step in the second functional, once it is predicted to gain under 4 meV more in the first or 8 meV in the second, and that gain is counted. One that runs out of steps may have up to 50 meV left. The size correction (after Kumagai and Oba) uses a static permittivity of 12.8 to 13.3 by axis, from our DFT code's perturbation theory with r²SCAN. That functional gives this crystal a direct gap of only 0.09 eV, so the permittivity is a rough one, from a coarse k-mesh that avoids the points of high symmetry.", "A limit is the Fermi level at which the first of these native defects costs nothing, and says nothing of whether a dopant dissolves or is shallow.", "The remaining notes are on the crystal's structure and ground state.", "Another structure of this formula, one from our own calculations in space group I-4, lies 5 meV per atom below the crystal.", "r²SCAN puts Cu's and Ag's filled d levels too high, so such a compound's gap is typically 0.6 to 1.1 eV too narrow, and can close."], "values": {"host_band_gap_eV": 0.8, "p_type_limit_above_valence_band_eV": 0.07, "n_type_limit_below_conduction_band_eV": 0.29, "growth_for_these_limits": "the only one that competing phases leave"}, "structure": {"cell": {"a": 5.58, "c": 11.187}, "sites": [["Cu", "4d", 0, 0.5, 0.25], ["Zn", "2a", 0, 0, 0], ["Ge", "2b", 0, 0, 0.5], ["Se", "8i", 0.2451, 0.2451, 0.3709]], "relaxed_in": "r²SCAN", "starting_structure": "a calculated one from the Materials Project"}, "ground_state": {"method": "r²SCAN", "program": "our DFT code", "energy_above_hull_meV_per_atom": 8, "magnetic_order": "none"}, "notes_on_the_results": {"notes": ["Aligned by the mean electrostatic potential, HSE06's valence-band top lies 0.54 eV below r²SCAN's, and its conduction-band bottom 0.16 eV above r²SCAN's, whose gap is 0.10 eV with the supercell's settings. The chemical potentials are bounded by the crystal's competing phases, calculated in our DFT code with r²SCAN at 0 K. Any lower form of its own formula is ignored. These energies put the crystal 8 meV per atom above its competing phases of other formulas, which is within the functional's error, so it is taken as level with them, which narrows the chemical potentials' range or fixes them.", "With r²SCAN, VASP also relaxed the defects that come within 0.2 eV of setting a limit in a larger supercell, of 128 atoms whose images lie 15.8 Å apart, and corrected them likewise. That changed their energies by 0.00 eV for Zn on Cu (+), +0.01 eV for Ge on Zn (2+), −0.02 eV for Cu on Zn (−) and −0.01 eV for the Cu vacancy (−). The results include those changes, while the structures and the other defects' energies are the first cell's. The first cell alone gave a p-type limit of 0.07 eV and an n-type limit of 0.27 eV. In our tests, doubling the cell once more moved such defects' pinning levels by 0.03 eV on average, either way, and by 0.16 at most.", "p-type limit: 0.07 eV, counted from the valence-band top into the gap. With the Fermi level there, Zn on Cu (+) costs nothing. By HSE06's edges that is too near the edge to tell whether p-type doping is hindered. This is with chemical potentials, counted from the elements at 0 K, of −0.20 eV for Cu, −1.23 eV for Zn, 0.00 eV for Ge and −0.48 eV for Se, in equilibrium with elemental Ge, solid GeSe₂ from the Materials Project, solid ZnSe from the Materials Project and solid Cu₅Ge₂Se₇ (structure by analogy). The limit depends on how stable solid Cu₅Ge₂Se₇ really is, for which only a predicted structure was used.", "In that growth, with the Fermi level at the valence-band top, the formation energies, in the order in which the donors would pin it, are −0.07 eV for Zn on Cu (+), 0.26 eV for Ge on Zn (2+), 1.00 eV for Ge on Cu (3+), 0.46 eV for Ge on Zn (+, spin 1/2), 1.00 eV for Ge on Cu (2+, spin 1/2), 1.64 eV for interstitial Ge (2+), 1.74 eV for interstitial Zn (2+), 0.90 eV for interstitial Cu (+), 1.18 eV for Ge on Cu (+), 3.34 eV for Se on Zn (2+), 3.84 eV for Zn on Se (2+), 2.15 eV for interstitial Ge (+, spin 1/2), 2.21 eV for Cu on Se (+), 2.29 eV for interstitial Zn (+, spin 1/2), 2.45 eV for Se on Cu (+), 2.60 eV for Se on Zn (+, spin 1/2) and 3.31 eV for Zn on Se (+, spin 1/2). Where a defect costs more at a greater charge, by these energies it never takes that charge with the Fermi level in the gap. Zn on Cu (+) has 4 Se at 2.46 Å, where Cu had 4 Se at 2.39 Å.", "n-type limit: 0.29 eV, counted from the conduction-band bottom into the gap. With the Fermi level there, Cu on Zn (−) costs nothing. By HSE06's edges that is too near the edge to tell whether n-type doping is hindered. This is in the same growth.", "In that growth, with the Fermi level at the conduction-band bottom, the formation energies, in the order in which the acceptors would pin it, are −0.29 eV for Cu on Zn (−), −0.16 eV for the Cu vacancy (−), 0.12 eV for the Zn vacancy (2−), 0.53 eV for Zn on Ge (2−), 1.01 eV for Cu on Ge (2−, spin 1/2), 1.56 eV for Cu on Ge (3−), 0.59 eV for Zn on Ge (−, spin 1/2), 0.80 eV for the Zn vacancy (−, spin 1/2), 3.33 eV for the Ge vacancy (4−), 2.60 eV for the Ge vacancy (3−, spin 1/2), 2.23 eV for Ge on Se (2−), 3.69 eV for Cu on Se (3−), 5.53 eV for Zn on Se (4−), 1.56 eV for Ge on Se (−, spin 1/2), 3.63 eV for interstitial Se (2−), 3.65 eV for Zn on Se (2−), 3.90 eV for Cu on Se (2−, spin 1/2), 2.36 eV for the Se vacancy (−, spin 1/2), 2.90 eV for Cu on Se (−) and 3.24 eV for interstitial Se (−, spin 1/2). Where a defect costs more at a greater charge, by these energies it never takes that charge with the Fermi level in the gap. Cu on Zn (−) has 4 Se at 2.41 Å, where Zn had 4 Se at 2.48 Å.", "The Se vacancy (2+), the Se vacancy (+), interstitial Ge (4+), interstitial Ge (3+), Se on Cu (3+), Se on Cu (2+), Se on Zn (4+), Se on Zn (3+), Se on Ge (2+), Se on Ge (+), Cu on Se (3+), Cu on Se (2+), Zn on Se (4+) and Zn on Se (3+) are left out, since each doesn't hold that charge here, and takes electrons from the valence band or from distant atoms. The Se vacancy (2−) and Zn on Se (3−) are left out, since each doesn't hold that charge here, and gives electrons to the conduction band or to distant atoms. Whether a defect holds a charge was tested only in PBEsol or r²SCAN, so a state that is left out might be held with the Fermi level between r²SCAN's band edge and HSE06's. The p-type limit lies beyond r²SCAN's own band edge, so such a state could pin the Fermi level sooner. A hole or an electron in a wide orbital that is made of a band's own states is taken to move with that band's edge from r²SCAN to HSE06. The formation energies above include that change, which is 1.08 eV for Se on Zn (2+), 0.54 eV for Se on Zn (+, spin 1/2), 1.08 eV for Zn on Se (2+), 0.54 eV for Zn on Se (+, spin 1/2), 0.16 eV for the Se vacancy (−, spin 1/2), 0.54 eV for the Zn vacancy (−, spin 1/2), 0.54 eV for Cu on Se (2−, spin 1/2) and 0.33 eV for Zn on Se (4−)."]}, "run_times": {"this_property": ["Our DFT code, r²SCAN single point (8 atoms, 75 k-points): 7 s on 4 vCPUs (AMD EPYC).", "Our DFT code, HSE06 single point with band energies, 2 runs (8 atoms, 5×5×5 k-mesh): 74 s (bands at 2 k-points) and 80 s (bands at 3 k-points) on 16 vCPUs (AMD EPYC).", "Our DFT code, HSE06 single point (8 atoms, 5×5×5 k-mesh): 39 s on 16 vCPUs (AMD EPYC).", "Our DFT code, r²SCAN single point with band energies (8 atoms, 147 k-points, bands at 4 k-points): 9 s on 4 vCPUs (AMD EPYC).", "Our DFT code, r²SCAN DFPT permittivity and Born charges with their ground state (8 atoms, 75 k-points): 11 min on 4 vCPUs (AMD EPYC).", "Our DFT code, r²SCAN DFPT Γ-point phonons with their ground state (8 atoms, 75 k-points): 12 min on 16 vCPUs (AMD EPYC).", "pydefect, finite-size charge corrections, 132 runs: 1 to 4 s each on 4 vCPUs, summing to 5.5 min.", "Its runs, timed or not, include those on the perfect crystal, and any on an element, but not those behind its hull of competing phases."]}}